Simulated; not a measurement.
{"fragment": "Al(CH3)2", "formula": "AlC2H6", "covered_by": "(EtCp)*, 5 in the cell, or 3.0 a nm²", "abbreviations": {"EtCp": "ethylcyclopentadienyl, C7H9"}, "face": "NiAl(110)", "about": "Part of a network of reactions for the thermal atomic layer deposition of NiAl on itself. The slab was cut from the crystal at rev-vdW-DF2's lattice (a = 2.881 Å), and is 6.2 Å thick, with its lowest 50% of atoms held and Al and Ni outermost. In rev-vdW-DF2 it had the lowest surface energy of 8 endings of 5 low-index faces that aren't polar, each in its smallest cell, at chemical potentials midway between those of the film's equilibria with its two neighbouring solids. In rev-vdW-DF2's tests of this slab with Cl, CO and an adatom, a finer k-mesh than the energies' moved an energy of adsorption by up to 0.02 eV (1.2%), a wider cell (where the site was the same) by 0.01 eV (1.1%), and more held layers by 0.04 eV (2.9%), where the percentages are of those energies' mean size.", "method": "Plane-wave PAW DFT in our DFT code. rev-vdW-DF2 made the structures and vibrations, from starts that learned potentials proposed, and r²SCAN+rVV10, optB88-vdW and RPBE are single points on those structures. optB88-vdW is close kin to rev-vdW-DF2, so their agreement shows little. RPBE has no dispersion, so it binds large fragments too weakly, to the slab and to each other. A star marks what is adsorbed. Energies are electronic, with no zero-point energy unless they say so. PET-MAD ran with D3 dispersion. The slab is Al56Ni56, with its lowest 56 atoms held, in a cell of 1.64 nm² by 27.5 Å, with a dipole correction. Its k-mesh is 2×2 shifted for structures and 3×3 for energies, which are extrapolated from a Gaussian smearing of 0.2 eV. Each energy had a search for lower electronic states. rev-vdW-DF2's also tested for a magnet, and the other methods have spin only where it found one. In a bond or a structure the slab's atoms are marked (s) and the layer's (l), and z is from the slab's highest atom under the layer alone. Atoms count as bonded within 1.22 times the sum of their covalent radii plus 0.1 Å, and hollows of different stacking aren't told apart. Wavenumbers are with the slab held still, so by the reduced mass the stretch of a bond to one of its atoms is too low, by up to about half where that atom is much the lighter. The layer is held still too, so the stretch of a heavy atom's bond to one of its light atoms can be several times too low. The layer's copies are spectators, and whatever the equation names is added to them. Every structure has that same count, which stay whole on the slab but are arranged anew, and its energy is taken against the layer alone, as its own search arranged it, which needn't be the lowest way. What is added can squeeze the spectators into the rest of a small cell, which can cost more than on a wide face at this coverage. Only a metal atom that is added, bare or in a complex, may bond to spectators, and not if one of its ligands is their like. Any other bond to one counts as another species, and so as another step. Whether such a layer would form, or last at a process's temperature, isn't tested here.", "the_layer_alone_in_rev-vdW-DF2": {"copies_by_their_bonds": {"C to 1 Al; C to 1 Al and 1 Ni; C to 1 Ni (×3)": 1, "C to 1 Al; C to 1 Ni": 1, "C to 1 Al": 1, "C to 1 Al; C to 1 Al and 1 Ni (×2); C to 1 Ni (×2)": 1, "C to 1 Al (×2); C to 1 Ni": 1}}, "known_errors": ["Against 9 binding energies of H, O and small molecules on Ru, Rh and Ir, derived from measurements, the mean absolute error was 0.33 eV (29% of the mean size) in rev-vdW-DF2, 0.49 (43%) in r²SCAN+rVV10, 0.33 (29%) in optB88-vdW and 0.29 (25%) in RPBE. In rev-vdW-DF2, all of them were too strong. RPBE's error is mostly that of NH₃ and two alkanes, which it binds too weakly or not at all. In rev-vdW-DF2, 7 differences between them of over 0.2 eV (0.61 on average) were 25% off, and 100% had the right sign. So rev-vdW-DF2 missed our pass mark (0.2 eV and 25%, with differences under 50% off and 85% right in sign). Trends between faces are barely tested. No measured case had a halogen, a precursor or a large ligand, or was on Mo or a compound.", "In all 26 whole reactions that were checked against tabulated enthalpies (of metal halides, carbonyls and RuO₄), all four methods put the way from the gaseous precursor to the film too far uphill, by a mean 1.6 to 1.9 eV a molecule (47% to 57% of the mean size). Their spread doesn't show this error, and how it's shared among the steps is unknown.", "That check is of clean faces. Among spectators only two values were checked, water's binding among O on Ru and CO's barrier to burning among O on Rh (with 0.44 of a layer, against the measured 0.5), and the mean absolute error was 0.18 eV (20% of the mean size) in rev-vdW-DF2, 0.33 (37%) in r²SCAN+rVV10, 0.18 (21%) in optB88-vdW and 0.27 (30%) in RPBE. These are too few for a pass.", "A lower arrangement may exist. A fragment that is no step's reactant has seldom had such a start.", "Of 161 random states and tops on covered faces, a search twice as long from another seed found one lower by over 0.1 eV for 29 (18%), by 1.12 eV at most, and only a higher one for 25. It found one for 1 of the 2 that had none.", "In 14 random cases with no spin in the narrower cells, VASP's r²SCAN+rVV10 gave the saddles' heights over their two ends within 0.008 eV of this program's on average (1.0% of their mean size), and 0.04 eV at worst."], "search": "The learned potential PET-MAD relaxed 70 starts, and then 48 changes to the lowest. Some were set aside, as a spectator rose out of contact with the slab (28 starts); two spectators came within bonding distance (5 starts); a spectator broke up (1 start). Another learned potential relaxed the lowest again. DFT relaxed 4 of the proposed structures.", "reaction": "Al(solid) + 2 CH4(g) → Al(CH3)2* + H2(g)", "its_energy_eV": {"covered": {"rev-vdW-DF2": 0.95, "r²SCAN+rVV10": 0.9, "optB88-vdW": 0.79, "RPBE": 1.56, "range": "0.77 eV, 73% of their mean size (0.16 eV without RPBE)", "signs": "agree"}, "clean": {"rev-vdW-DF2": 0.21, "r²SCAN+rVV10": 0.18, "optB88-vdW": 0.07, "RPBE": 0.82}}, "rise_from_the_clean_face_eV": {"rev-vdW-DF2": 0.74, "r²SCAN+rVV10": 0.73, "optB88-vdW": 0.72, "RPBE": 0.74, "range": "0.02 eV, 3% of their mean size (0.02 eV without RPBE)", "signs": "agree"}, "in_rev-vdW-DF2": {"bonded": "Al to 2 Al and 2 Ni", "bonded_on_the_clean_face": "Al to 2 Al and 2 Ni", "bonds_to_the_slab_Å": {"Al1–Ni(s)": [2.46, 2.59], "Al1–Al(s)": [2.87, 2.97]}, "own_bonds_Å": {"Al1–C2": 2.01, "C2–H3": 1.1, "C2–H4": 1.1, "C2–H5": 1.11, "Al1–C6": 1.99, "C6–H7": 1.1, "C6–H8": 1.1, "C6–H9": 1.1}, "bader_charge_e": 0.44, "bader_charges_e": {"Al1": 1.9, "C2": -0.67, "H3": -0.03, "H4": -0.01, "H5": -0.02, "C6": -0.69, "H7": -0.02, "H8": -0.01, "H9": -0.02}, "work_function_eV": {"the_layer_alone": 3.74, "with_it": 3.93}, "wavenumbers_cm-1": "97 112 135 154 176 187 205 244 257 540 560 568 613 620 713 1151 1161 1381 1395 1398 1414 2911 2937 2965 3006 3037 3038", "to_the_nearest_spectators_Å": ["H3–H(l) 1.96", "H3–H(l) 1.98", "H8–H(l) 2.20"], "structure_Å": "Al1 0.00 0.00 1.75; C2 0.76 -1.27 3.11; H3 1.03 -2.29 2.83; H4 0.02 -1.33 3.93; H5 1.66 -0.80 3.55; C6 -0.51 1.52 2.93; H7 -1.22 1.20 3.71; H8 0.43 1.78 3.44; H9 -0.88 2.44 2.46; Al(s) -1.36 1.68 -0.29; Al(s) 0.99 -1.74 -0.31; Ni(s) 0.94 0.75 -0.40; Ni(s) -1.26 -0.79 -0.37; H(l) 2.76 -3.04 2.29; H(l) -0.15 -3.69 2.06; H(l) 1.50 2.35 5.27"}, "notes": ["Some of the clean face's values are from a cell of another width."], "run_times": ["a search for a fragment's layers with the learned potential PET-MAD (256 atoms): 5,318 s on 16 vCPUs (AMD EPYC).", "anneals by molecular dynamics, and relaxations with a learned potential, and not DFT (192 atoms): 163 s on one shared H100.", "relaxations with a learned potential, and not DFT, 2 runs (192 to 201 atoms): 3 to 5 s each on one shared H100.", "rev-vdW-DF2 relaxation of a slab in our DFT code, 8 runs (192 to 201 atoms): 341 to 1,000 s each on 16 vCPUs (AMD EPYC, Intel Xeon).", "rev-vdW-DF2 single point on a slab in our DFT code, with a search for lower electronic states, 3 runs (192 atoms): 77 to 660 s each on 16 vCPUs (AMD EPYC).", "a search for a fragment's poses with the learned potential PET-MAD (121 atoms): 874 s on 16 vCPUs (Intel Xeon).", "a search for a fragment's poses among spectators with the learned potential PET-MAD (201 atoms): 2,210 s on 16 vCPUs (AMD EPYC).", "r²SCAN+rVV10 single point on a slab in our DFT code, with a search for lower electronic states (192 atoms): 382 s on 16 vCPUs (AMD EPYC).", "optB88-vdW single point on a slab in our DFT code, with a search for lower electronic states (192 atoms): 108 s on 16 vCPUs (AMD EPYC).", "RPBE single point on a slab in our DFT code, with a search for lower electronic states (192 atoms): 93 s on 16 vCPUs (AMD EPYC).", "rev-vdW-DF2 single point on a slab in our DFT code, with a search for lower electronic states (201 atoms): 281 s on 32 vCPUs (AMD EPYC).", "rev-vdW-DF2 force constants of an adsorbate by finite differences in our DFT code, 2 runs (201 atoms): 1,604 to 3,037 s each on 16 vCPUs (Intel Xeon).", "r²SCAN+rVV10 single point on a slab in our DFT code, with a search for lower electronic states (201 atoms): 211 s on 32 vCPUs (AMD EPYC).", "optB88-vdW single point on a slab in our DFT code, with a search for lower electronic states (201 atoms): 67 s on 32 vCPUs (AMD EPYC).", "RPBE single point on a slab in our DFT code, with a search for lower electronic states (201 atoms): 50 s on 32 vCPUs (AMD EPYC)."]}